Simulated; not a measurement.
{"formula": "CaGa2O4", "space_group": "Pna2_1", "property": "surface energy and band edges", "of": {"face": "(1 0 0)", "termination": "3 O, with CaO at 0.23 Å beneath it as cut"}, "method": {"name": "r²SCAN on a slab, with HSE06 for the band edges that are marked so", "program": "dft", "known_error": "In our tests on ten faces, ionisation energies were on average 0.4 eV off in HSE06 and 0.8 in r²SCAN, and up to 1.1 and 1.7 too low (MgO), and seven faces' affinities 0.3 and 0.4 eV off on average, and up to 0.9 and 1.2; the surface energy is untested."}, "notes": ["Those differ slightly, which adds to the error of any difference between the runs, and can by itself fail a check.", "The cut parts groups that share a corner in the crystal, and leaves the bridging O on only one of them. Such a face may bond again in a way that wasn't found, and lie much lower.", "The band edges are the crystal's own, and leave out the face's states in the gap.", "The cut breaks 11.3 Ca–O (2.26 to 2.65 Å) and 5.7 Ga–O (1.85 to 1.86 Å) bonds per nm², for the two new faces together.", "The slab is bare and stoichiometric. A learned potential (PET-OMat) chose its cut and starting positions, from which r²SCAN relaxed it, with its middle held. A reconstruction may have been missed.", "The remaining notes are on the crystal's structure and ground state.", "The gap in r²SCAN is typically 20 to 30% too narrow, by our tests."], "caution": "Some of these results are doubtful; see the notes after them.", "structure": {"cell": {"a": 10.329, "b": 7.727, "c": 9.133}, "sites": [["Ca", "4a", 0.1144, 0.0027, 0], ["Ca", "4a", 0.1796, 0.4933, 0.0482], ["Ga", "4a", 0.094, 0.6853, 0.6717], ["Ga", "4a", 0.1166, 0.2838, 0.6729], ["Ga", "4a", 0.129, 0.6917, 0.3448], ["Ga", "4a", 0.1517, 0.2399, 0.3458], ["O", "4a", 0.0314, 0.4764, 0.6081], ["O", "4a", 0.0423, 0.2404, 0.8529], ["O", "4a", 0.047, 0.1729, 0.1944], ["O", "4a", 0.0921, 0.1338, 0.5157], ["O", "4a", 0.1798, 0.6578, 0.8443], ["O", "4a", 0.1974, 0.4706, 0.3193], ["O", "4a", 0.2058, 0.7455, 0.5223], ["O", "4a", 0.2037, 0.7946, 0.1789]], "relaxed_in": "r²SCAN", "starting_structure": "a measured one from the Crystallography Open Database", "slab": {"atoms": 112, "thickness_A": 20.7, "surface_cell": {"a": 7.73, "b": 9.13, "gamma": 90.0}}}, "values": {"surface_energy_J_per_m2": 1.41, "ionisation_energy_eV": 6.73, "electron_affinity_eV": 2.95, "ionisation_energy_hse06_eV": 7.48, "electron_affinity_hse06_eV": 2.61, "gap_at_face_eV": 2.63, "filled_surface_states_above_valence_top_eV": 0.9, "empty_surface_states_below_conduction_bottom_eV": 0.25, "tensile_surface_stress_averaged_over_directions_N_per_m": -0.4, "outer_atoms_move_out_from_slab_middle_A": {"O": {"least": -0.27, "greatest": -0.03}}}, "ground_state": {"method": "r²SCAN", "program": "dft", "energy_above_hull_meV_per_atom": 0, "magnetic_order": "none"}, "notes_on_the_results": {"notes": ["The surface stress isn't converged with thickness: a thinner slab gives -0.6 N/m.", "Another cut of this face gives 1.23 J/m²."]}, "run_times": {"this_property": ["The learned potential PET-OMat, first guess at the structure, which DFT may not use (56 atoms): 13 s on 4 vCPUs (Intel Xeon).", "The learned potential PET-OMat, screening and relaxations of candidate slabs, 5 runs: from 1.8 min (at most 128 atoms, 1 face) to 8.8 min (at most 128 atoms, 6 faces) on 16 vCPUs, summing to 27 min.", "r²SCAN relaxation in a fixed cell, 10 runs (cell with vacuum): from 24 s (56 atoms, 6 k-points, 5 steps) to 3.4 min (168 atoms, 4 k-points, 9 steps) on 16 vCPUs (AMD EPYC), summing to 18 min.", "r²SCAN single point, 20 runs: from 18 s (56 atoms, 24 k-points) to 13 min (168 atoms, 42 k-points, cell with vacuum) on 16 vCPUs (AMD EPYC), summing to 45 min.", "r²SCAN single point, 2 runs (56 atoms): 40 s (4 k-points, cell with vacuum) and 41 s (18 k-points) on 4 vCPUs (AMD EPYC).", "r²SCAN single point with band energies, 5 runs (cell with vacuum): from 3.3 min (112 atoms, 9 k-points, bands at 17 k-points) to 6.3 min (168 atoms, 6 k-points, bands at 12 k-points) on 16 vCPUs (AMD EPYC), summing to 24 min.", "r²SCAN single point with band energies, 2 runs (56 atoms, bands at 1 k-point): 31 s (8 k-points) and 41 s (12 k-points) on 4 vCPUs (AMD EPYC).", "HSE06 single point (56 atoms, 8 k-points): 54 s on 32 vCPUs (Intel Xeon).", "HSE06 single point, 2 runs (56 atoms, 4 k-points, cell with vacuum): 19 to 20 min each on 16 vCPUs (AMD EPYC).", "HSE06 single point (112 atoms, 2 k-points, cell with vacuum): 1.9 h on 32 vCPUs (AMD EPYC).", "Together these used 103 vCPU-hours.", "These runs were for 7 cuts of its faces together."]}}